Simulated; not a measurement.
{"step": "Al(CH3)ClF* → Al(CH3)F* + Cl*", "face": "RuAl(100)", "about": "Part of a network of reactions for the thermal atomic layer deposition of RuAl on itself. The slab was cut from the crystal at rev-vdW-DF2's lattice (a = 2.993 Å), and is 8.8 Å thick, with its lowest 57% of atoms held and Al outermost. In rev-vdW-DF2 it had the lowest surface energy of 8 endings of 5 low-index faces that aren't polar, each in its smallest cell, at chemical potentials midway between those of the film's equilibria with its two neighbouring solids. In rev-vdW-DF2's tests of this slab with Cl, CO and an adatom, a finer k-mesh than the energies' moved an energy of adsorption by up to 0.02 eV (0.9%), a wider cell (where the site was the same) by 0.02 eV (0.9%), and more held layers by 0.02 eV (1.2%), where the percentages are of those energies' mean size.", "method": "Plane-wave PAW DFT in our DFT code. rev-vdW-DF2 made the structures and vibrations, from starts that learned potentials proposed, and r²SCAN+rVV10, optB88-vdW and RPBE are single points on those structures. optB88-vdW is close kin to rev-vdW-DF2, so their agreement shows little, and RPBE has no dispersion, so it binds large fragments too weakly. A star marks what is adsorbed. Each fragment is alone in its cell on a clean face, where a film that grows is crowded and rough. Energies are electronic, with no zero-point energy unless they say so. The slab is Al48Ru36, with its lowest 48 atoms held, in a cell of 1.07 nm² by 25 Å, with a dipole correction. Its k-mesh is 2×2 shifted for structures and 3×3 for energies, which are extrapolated from a Gaussian smearing of 0.2 eV. Each energy had a search for lower electronic states. rev-vdW-DF2's also tested for a magnet, and the other methods have spin only where it found one. Wavenumbers are with the slab held still, so by the reduced mass the stretch of a bond to one of its atoms is too low, by up to about half where that atom is much the lighter. Reactants and products are each at their lowest found, and apart, from runs that aren't among those timed here. Free molecules and solids were relaxed in rev-vdW-DF2 too, in cells and meshes of their own, and each method has one cutoff for them and the slab. Atoms count as bonded within 1.22 times the sum of their covalent radii plus 0.1 Å, and hollows of different stacking aren't told apart.", "search": "The learned potential PET-MAD began 18 scans and 40 guesses with the bonds half made, and refined the lowest, which it also tried at 24 other places. Another learned potential climbed from 32 copies of the lowest tops. DFT tried 3 of the lowest paths, and a lower one may exist. Moves between sites and conformers are taken to be faster than the step. One calculator jumped between all these structures, which is the likely cause of any warning on its trajectory's energy.", "known_errors": ["Against 15 barriers of small molecules on Ru, Rh, Ir and NiAl, derived from measurements (three are those of functionals that match molecular beams, one of them RPBE), the mean absolute error was 0.41 eV (46% of the mean size) in rev-vdW-DF2, 0.50 (55%) in r²SCAN+rVV10, 0.35 (39%) in optB88-vdW and 0.16 (18%) in RPBE. On average rev-vdW-DF2 put the 7 from the gas 0.56 eV (77%) too low, the 5 splittings on the surface 0.29 eV (31%) too low and the 3 recombinations 0.28 eV (22%) too high. In rev-vdW-DF2, 29 differences between them of over 0.2 eV (0.87 on average) were 58% off, and 86% had the right sign. So rev-vdW-DF2 missed our pass mark (0.2 eV and 25%, with differences under 50% off and 85% right in sign). RPBE met it. Trends between faces are barely tested. No measured case had a halogen, a precursor or a large ligand, or was on Mo or a silicide.", "In all 26 whole reactions that were checked against tabulated enthalpies (of metal halides, carbonyls and RuO₄), all four methods put the way from the gaseous precursor to the film too far uphill, by a mean 1.6 to 1.9 eV a molecule (47% to 57% of the mean size). Their spread doesn't show this error, and how it's shared among the steps is unknown.", "A random 162 steps were searched again on PET-MAD alone, about three times as hard and from another seed. In rev-vdW-DF2 its top was over 0.1 eV lower (about 14% of a typical barrier) in 24, and that much higher in 11. Only 10 of the lower ones were converged saddles that lead to the products, and those were at most 0.5 eV lower.", "As a test of the program alone, VASP made r²SCAN+rVV10 single points on the same structures for 1099 steps of smaller fragments without spin. Its barriers differed from our DFT code's by a mean 0.004 eV (0.6% of their mean size), and by at most 0.03."], "outcome": "The top is a saddle that was converged on DFT's forces, with a negative curvature along its mode. DFT relaxations from its two sides gave the structures before and after it. Those could stop at 0.05 eV/Å, so either may be a shelf and no true minimum.", "top_above_the_reactants_eV": {"rev-vdW-DF2": 0.59, "r²SCAN+rVV10": 0.75, "optB88-vdW": 0.56, "RPBE": 0.51, "range": "0.24 eV, 40% of their mean size (0.19 eV without RPBE)"}, "top_above_the_free_molecule_eV": {"rev-vdW-DF2": -1.73, "r²SCAN+rVV10": -1.79, "optB88-vdW": -1.81, "RPBE": -1.05, "range": "0.76 eV, 48% of their mean size (0.08 eV without RPBE)", "signs": "agree"}, "reaction_energy_eV": {"rev-vdW-DF2": 0.57, "r²SCAN+rVV10": 0.73, "optB88-vdW": 0.54, "RPBE": 0.42, "range": "0.31 eV, 55% of their mean size (0.19 eV without RPBE)", "signs": "agree"}, "rates": {"about": "By transition-state theory, at kT/h over the highest in free energy of the top and the two sides, with no tunnelling, diffusion or count of equivalent paths. Where two fragments meet, a constant is per site, and is to be multiplied by both coverages. The adsorbate's atoms vibrate harmonically on a rigid slab, with imaginary modes and those under 50 cm⁻¹ raised to that, which understates the entropy of what is loosely bound.", "°C": [200, 300, 400], "forward": {"rev-vdW-DF2_zero_point_change_to_the_top_eV": -0.02, "rev-vdW-DF2_prefactor_over_the_top_at_300_°C_per_s": "1.0e+13", "log10_rate_constant_per_s": {"rev-vdW-DF2": [6.9, 8.0, 8.7], "r²SCAN+rVV10": [5.2, 6.6, 7.6], "optB88-vdW": [7.2, 8.2, 9.0], "RPBE": [7.7, 8.7, 9.3], "range": [2.5, 2.1, 1.7], "range_without_RPBE": [2.0, 1.6, 1.4]}}, "backward": {"rev-vdW-DF2_zero_point_change_to_the_top_eV": 0.0, "rev-vdW-DF2_prefactor_over_the_top_at_300_°C_per_s": "9.7e+11", "log10_rate_constant_per_s": {"rev-vdW-DF2": [11.7, 11.8, 11.8], "r²SCAN+rVV10": [11.7, 11.8, 11.8], "optB88-vdW": [11.7, 11.7, 11.8], "RPBE": [11.0, 11.2, 11.3], "range": [0.7, 0.6, 0.5], "range_without_RPBE": [0.0, 0.1, 0.0]}}, "from_the_gas": {"about": "Of an ideal gas that is trapped at every collision, and then either leaves or takes this step, on 15 sites a nm².", "collisions_per_site_and_s_at_10_Pa": [8200.0, 7500.0, 6900.0], "log10_chance_per_collision": {"rev-vdW-DF2": [0.0, 0.0, 0.0], "r²SCAN+rVV10": [0.0, 0.0, 0.0], "optB88-vdW": [0.0, 0.0, 0.0], "RPBE": [0.0, 0.0, 0.0], "range": [0.0, 0.0, 0.0], "range_without_RPBE": [0.0, 0.0, 0.0]}}}, "in_rev-vdW-DF2": {"apart": {"Al(CH3)ClF*": "Al to 4 Al and 1 Ru; Cl to 1 Al; F to 1 Al", "Al(CH3)F*": "Al to 4 Al and 1 Ru; F to 1 Al", "Cl*": "Cl to 1 Al"}, "along_the_path": {"before": {"eV_against_the_top_on_the_structures_mesh": -0.6, "parting_Al1–Cl6_Å": 2.32, "bonded": "Al to 4 Al and 1 Ru; Cl to 1 Al; F to 1 Al"}, "top": {"eV_against_the_top_on_the_structures_mesh": 0.0, "parting_Al1–Cl6_Å": 3.8, "bonded": "Al to 4 Al and 1 Ru; Cl to 2 Al; F to 1 Al"}, "after": {"eV_against_the_top_on_the_structures_mesh": -0.05, "parting_Al1–Cl6_Å": 4.63, "bonded": "Al to 4 Al and 1 Ru; Cl to 1 Al; F to 1 Al"}}, "at_the_top": {"bonds_to_the_slab_Å": {"Al1–Ru(s)": [2.44], "Al1–Al(s)": [2.69, 2.87, 2.87, 2.99], "Cl6–Al(s)": [2.32, 2.84], "F7–Al(s)": [1.89]}, "own_bonds_Å": {"Al1–C2": 1.96, "C2–H3": 1.1, "C2–H4": 1.1, "C2–H5": 1.1, "Al1–F7": 1.84}, "bader_charge_e": -0.52, "bader_charges_e": {"Al1": 2.01, "C2": -0.73, "H3": 0.02, "H4": -0.01, "H5": 0.01, "Cl6": -0.85, "F7": -0.96}, "work_function_eV": {"clean": 3.36, "with_it": 3.94}, "d_band_centre_of_the_bonded_atoms_when_clean_eV": -1.24, "largest_move_of_a_slab_atom_Å": 0.59, "wavenumbers_cm-1": "17i 64 81 82 92 134 185 187 227 245 334 479 609 646 661 1177 1392 1395 2932 3003 3010", "structure_Å": "Al1 0.00 0.00 1.75; C2 0.15 -0.83 3.52; H3 -0.80 -0.72 4.06; H4 0.39 -1.90 3.47; H5 0.93 -0.34 4.12; Cl6 -3.74 0.48 2.27; F7 -0.35 1.79 2.03; Ru(s) 0.01 -0.16 -0.68; Al(s) 0.48 -2.42 0.06; Al(s) -0.45 2.12 0.17; Al(s) 2.29 0.28 0.06; Al(s) -2.26 -0.59 0.09; Al(s) -4.47 1.06 0.14"}}, "notes": ["No barrier was sought between the gas and its adsorbed state."], "run_times": ["a search for a fragment's poses with the learned potential PET-MAD (91 atoms): 238 s on 16 vCPUs (AMD EPYC).", "a search for a step's saddles with the learned potential PET-MAD (91 atoms): 995 s on 16 vCPUs (AMD EPYC).", "rev-vdW-DF2 search for a saddle and its ends in our DFT code, with the learned potential PET-MAD choosing the steps, 2 runs (91 atoms): 318 to 2,082 s each on 16 vCPUs (AMD EPYC, Intel Xeon).", "rev-vdW-DF2 relaxation of a slab in our DFT code (84 atoms): 28 s on 16 vCPUs (AMD EPYC).", "rev-vdW-DF2 single point on a slab in our DFT code, with a search for lower electronic states, 3 runs (84 to 91 atoms): 19 to 463 s each on 16 vCPUs (AMD EPYC, Intel Xeon).", "r²SCAN+rVV10 single point on a slab in our DFT code, with a search for lower electronic states, 2 runs (84 to 91 atoms): 89 to 290 s each on 16 vCPUs (AMD EPYC, Intel Xeon).", "optB88-vdW single point on a slab in our DFT code, with a search for lower electronic states, 2 runs (84 to 91 atoms): 42 to 58 s each on 16 vCPUs (AMD EPYC).", "RPBE single point on a slab in our DFT code, with a search for lower electronic states, 2 runs (84 to 91 atoms): 21 to 112 s each on 16 vCPUs (AMD EPYC, Intel Xeon).", "searches for saddles and their ends with a learned potential, and not DFT (91 atoms): 22 s on one shared H100.", "rev-vdW-DF2 force constants of an adsorbate by finite differences in our DFT code, 2 runs (91 atoms): 200 to 368 s each on 16 vCPUs (AMD EPYC)."]}